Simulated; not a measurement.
{"step": "Al(CH3CH(CH2)CH3)(CH2CHCH2)* → Al(CH3CH(CH2)CH3)* + CH2CHCH2*", "abbreviations": {"CH3CH(CH2)CH3": "isobutyl, C4H9"}, "face": "CoAl(110)", "about": "Part of a network of reactions for the thermal atomic layer deposition of CoAl on itself. The slab was cut from the crystal at rev-vdW-DF2's lattice (a = 2.839 Å), and is 6.2 Å thick, with its lowest 50% of atoms held and Al and Co outermost. It's the face that NiAl and RhAl have lowest in rev-vdW-DF2, and its surface energy is 5% above that of CoAl's own lowest, (210), at the middle of the film's range of chemical potentials. In rev-vdW-DF2's tests of this slab with Cl, CO and an adatom, a finer k-mesh than the energies' moved an energy of adsorption by up to 0.02 eV (0.8%), a wider cell (where the site was the same) by 0.006 eV (0.3%), and more held layers by 0.04 eV (1.9%), where the percentages are of those energies' mean size. The clean slab has no moment in rev-vdW-DF2, but r²SCAN+rVV10 has a magnetic state that is 41 meV an atom lower, which isn't used.", "method": "Plane-wave PAW DFT in our DFT code. rev-vdW-DF2 made the structures and vibrations, from starts that learned potentials proposed, and r²SCAN+rVV10, optB88-vdW and RPBE are single points on those structures. optB88-vdW is close kin to rev-vdW-DF2, so their agreement shows little, and RPBE has no dispersion, so it binds large fragments too weakly. A star marks what is adsorbed. Each fragment is alone in its cell on a clean face, where a film that grows is crowded and rough. Energies are electronic, with no zero-point energy unless they say so. The slab is Al32Co32, with its lowest 32 atoms held, in a cell of 0.91 nm² by 25 Å, with a dipole correction. Its k-mesh is 2×2 shifted for structures and 3×3 shifted for energies, which are extrapolated from a Gaussian smearing of 0.2 eV. Each energy had a search for lower electronic states. rev-vdW-DF2's also tested for a magnet, and the other methods have spin only where it found one. Wavenumbers are with the slab held still, so by the reduced mass the stretch of a bond to one of its atoms is too low, by up to about half where that atom is much the lighter. Reactants and products are each at their lowest found, and apart, from runs that aren't among those timed here. Atoms count as bonded within 1.22 times the sum of their covalent radii plus 0.1 Å, and hollows of different stacking aren't told apart.", "search": "The learned potential PET-MAD began 32 scans, and refined the lowest, which it also tried at 24 other places. Another learned potential climbed from 32 copies of the lowest tops. DFT tried 5 of the lowest paths, and a lower one may exist. Moves between sites and conformers are taken to be faster than the step. One calculator jumped between all these structures, which is the likely cause of any warning on its trajectory's energy.", "known_errors": ["Against 15 barriers of small molecules on Ru, Rh, Ir and NiAl, derived from measurements (three are those of functionals that match molecular beams, one of them RPBE), the mean absolute error was 0.41 eV (46% of the mean size) in rev-vdW-DF2, 0.50 (55%) in r²SCAN+rVV10, 0.35 (39%) in optB88-vdW and 0.16 (18%) in RPBE. On average rev-vdW-DF2 put the 7 from the gas 0.56 eV (77%) too low, the 5 splittings on the surface 0.29 eV (31%) too low and the 3 recombinations 0.28 eV (22%) too high. In rev-vdW-DF2, 29 differences between them of over 0.2 eV (0.87 on average) were 58% off, and 86% had the right sign. So rev-vdW-DF2 missed our pass mark (0.2 eV and 25%, with differences under 50% off and 85% right in sign). RPBE met it. Trends between faces are barely tested. No measured case had a halogen, a precursor or a large ligand, or was on Mo or a silicide.", "In all 26 whole reactions that were checked against tabulated enthalpies (of metal halides, carbonyls and RuO₄), all four methods put the way from the gaseous precursor to the film too far uphill, by a mean 1.6 to 1.9 eV a molecule (47% to 57% of the mean size). Their spread doesn't show this error, and how it's shared among the steps is unknown.", "A random 162 steps were searched again on PET-MAD alone, about three times as hard and from another seed. In rev-vdW-DF2 its top was over 0.1 eV lower (about 14% of a typical barrier) in 24, and that much higher in 11. Only 10 of the lower ones were converged saddles that lead to the products, and those were at most 0.5 eV lower.", "As a test of the program alone, VASP made r²SCAN+rVV10 single points on the same structures for 1099 steps of smaller fragments without spin. Its barriers differed from our DFT code's by a mean 0.004 eV (0.6% of their mean size), and by at most 0.03."], "outcome": "The top is a saddle that was converged on DFT's forces, with a negative curvature along its mode. DFT relaxations from its two sides gave the structures before and after it. Those could stop at 0.05 eV/Å, so either may be a shelf and no true minimum.", "top_above_the_reactants_eV": {"rev-vdW-DF2": 0.18, "r²SCAN+rVV10": 0.24, "optB88-vdW": 0.15, "RPBE": 0.19, "range": "0.09 eV, 47% of their mean size (0.09 eV without RPBE)"}, "reaction_energy_eV": {"rev-vdW-DF2": -0.22, "r²SCAN+rVV10": -0.19, "optB88-vdW": -0.22, "RPBE": -0.3, "range": "0.11 eV, 47% of their mean size (0.03 eV without RPBE)", "signs": "agree"}, "rates": {"about": "By transition-state theory, at kT/h over the highest in free energy of the top and the two sides, with no tunnelling, diffusion or count of equivalent paths. Where two fragments meet, a constant is per site, and is to be multiplied by both coverages. The adsorbate's atoms vibrate harmonically on a rigid slab, with imaginary modes and those under 50 cm⁻¹ raised to that, which understates the entropy of what is loosely bound.", "°C": [200, 300, 400], "forward": {"rev-vdW-DF2_zero_point_change_to_the_top_eV": -0.02, "rev-vdW-DF2_prefactor_over_the_top_at_300_°C_per_s": "7.4e+12", "log10_rate_constant_per_s": {"rev-vdW-DF2": [11.1, 11.5, 11.7], "r²SCAN+rVV10": [10.4, 10.9, 11.2], "optB88-vdW": [11.4, 11.7, 11.9], "RPBE": [11.0, 11.4, 11.6], "range": [1.0, 0.8, 0.7], "range_without_RPBE": [1.0, 0.8, 0.7]}}, "backward": {"rev-vdW-DF2_zero_point_change_to_the_top_eV": -0.01, "rev-vdW-DF2_prefactor_over_the_top_at_300_°C_per_s": "2.2e+12", "log10_rate_constant_per_s": {"rev-vdW-DF2": [8.2, 8.9, 9.4], "r²SCAN+rVV10": [7.8, 8.6, 9.1], "optB88-vdW": [8.4, 9.1, 9.6], "RPBE": [7.2, 8.1, 8.7], "range": [1.2, 1.0, 0.9], "range_without_RPBE": [0.6, 0.5, 0.5]}}}, "in_rev-vdW-DF2": {"apart": {"Al(CH3CH(CH2)CH3)(CH2CHCH2)*": "Al to 2 Al and 2 Co; C to 1 Co (×3)", "Al(CH3CH(CH2)CH3)*": "Al to 2 Al and 2 Co", "CH2CHCH2*": "C to 1 Co (×3)"}, "along_the_path": {"before": {"eV_against_the_top_on_the_structures_mesh": -0.15, "parting_Al1–C15_Å": 2.52, "bonded": "Al to 2 Al and 2 Co; C to 1 Co (×3)"}, "top": {"eV_against_the_top_on_the_structures_mesh": 0.0, "parting_Al1–C15_Å": 3.38, "bonded": "Al to 2 Al and 1 Co; C to 1 Co (×3)"}, "after": {"eV_against_the_top_on_the_structures_mesh": -0.4, "parting_Al1–C15_Å": 4.43, "bonded": "Al to 2 Al and 2 Co; C to 1 Co (×2); C to 1 Al and 1 Co"}}, "at_the_top": {"bonds_to_the_slab_Å": {"Al1–Co(s)": [2.16], "Al1–Al(s)": [3.07, 3.13], "C15–Co(s)": [2.06], "C18–Co(s)": [2.12], "C20–Co(s)": [2.07]}, "own_bonds_Å": {"Al1–C2": 1.98, "C2–C5": 1.54, "C5–C7": 1.53, "C5–C11": 1.53, "C15–C18": 1.47, "C18–C20": 1.43}, "bader_charge_e": 0.41, "bader_charges_e": {"Al1": 1.66, "C2": -0.7, "C5": 0.09, "C7": 0.01, "C11": 0.01, "C15": -0.19, "C18": -0.16, "C20": -0.21}, "work_function_eV": {"clean": 5.0, "with_it": 3.94}, "d_band_centre_of_the_bonded_atoms_when_clean_eV": -0.72, "largest_move_of_a_slab_atom_Å": 0.23, "wavenumbers_cm-1": "35i 14 34 63 72 83 110 126 131 165 237 240 286 309 341 363 372 417 486 490 621 630 643 745 786 886 895 899 926 941 942 975 990 995 1003 1151 1158 1160 1176 1186 1288 1314 1344 1353 1367 1388 1411 1425 1433 1438 1442 1453 2880 2899 2909 2910 2923 2944 2953 2963 2969 2974 2990 2997 3000 3054", "structure_Å": "Al1 0.00 0.00 1.94; C2 0.11 0.05 3.91; H3 -0.91 0.28 4.28; H4 0.74 0.90 4.20; C5 0.63 -1.26 4.55; H6 0.63 -1.12 5.65; C7 -0.29 -2.44 4.23; H8 0.05 -3.36 4.74; H9 -1.33 -2.24 4.55; H10 -0.30 -2.65 3.15; C11 2.07 -1.55 4.12; H12 2.74 -0.70 4.34; H13 2.46 -2.44 4.62; H14 2.13 -1.74 3.03; C15 1.97 2.74 1.99; H16 1.04 2.61 2.56; H17 2.75 2.09 2.41; C18 2.37 4.16 1.93; H19 1.59 4.88 2.22; C20 3.72 4.62 1.99; H21 3.90 5.63 2.36; H22 4.48 3.90 2.33; Al(s) -0.95 2.24 -0.04; Al(s) 2.34 -0.08 -0.05; Co(s) -0.15 -0.11 -0.21; Co(s) 1.57 2.30 0.02; Co(s) 3.15 4.56 0.00"}}, "run_times": ["a search for a fragment's poses with the learned potential PET-MAD (86 atoms): 779 s on 16 vCPUs (AMD EPYC).", "a search for a step's saddles with the learned potential PET-MAD (86 atoms): 932 s on 16 vCPUs (AMD EPYC).", "rev-vdW-DF2 search for a saddle and its ends in our DFT code, with the learned potential PET-MAD choosing the steps, 2 runs (86 atoms): 414 to 702 s each on 16 vCPUs (AMD EPYC, Intel Xeon).", "rev-vdW-DF2 relaxation of a slab in our DFT code (64 atoms): 17 s on 16 vCPUs (AMD EPYC).", "rev-vdW-DF2 single point on a slab in our DFT code, with a search for lower electronic states, 3 runs (64 to 86 atoms): 11 to 266 s each on 16 vCPUs (AMD EPYC).", "r²SCAN+rVV10 single point on a slab in our DFT code, with a search for lower electronic states, 2 runs (64 to 86 atoms): 66 to 89 s each on 16 vCPUs (AMD EPYC).", "optB88-vdW single point on a slab in our DFT code, with a search for lower electronic states, 2 runs (64 to 86 atoms): 23 to 313 s each on 16 vCPUs (AMD EPYC, Intel Xeon).", "RPBE single point on a slab in our DFT code, with a search for lower electronic states, 2 runs (64 to 86 atoms): 18 to 125 s each on 16 vCPUs (AMD EPYC, Intel Xeon).", "searches for saddles and their ends with a learned potential, and not DFT (86 atoms): 32 s on one shared H100.", "rev-vdW-DF2 force constants of an adsorbate by finite differences in our DFT code, 4 runs (86 atoms): 274 to 513 s each on 16 vCPUs (AMD EPYC, Intel Xeon)."]}